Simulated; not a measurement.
{"formula": "Sr3TiTa4O15", "space_group": "Pc", "property": "relaxed structure and formation energy", "method": {"name": "r²SCAN", "program": "dft", "known_error": "On oxides and halides in our tests, it missed measured formation enthalpies by 0.07 eV per atom and volumes by 1% on average. Its competing phases and elements may have used any of our builds. Put on one zero, their energies agreed within 0.13 meV per atom in nine of ten, but about one magnetic run in fifty ended in another state."}, "notes": ["A learned potential took the relaxation's first steps, and DFT finished it. No distortion of lower symmetry was looked for, except any that an order of spins or orbitals brings, so the crystal may be unstable against one.", "The values with spin–orbit coupling rest on a further run, with no atom moved. All the others leave it out.", "The hull is built from a list of measured and predicted phases of these elements, in the same method. Most of those were relaxed by a learned potential and then loosely by DFT, which in a few left the potential's cell as it was.", "In our tests the cohesive energies of 22 transition metals missed by 0.4 eV per atom on average, and a compound carries its elements' errors in proportion.", "A label such as Sr1 counts that element's sites, in the structure's order.", "The gap in r²SCAN is typically 20 to 30% too narrow, by our tests."], "caution": "Some of these results are doubtful; see the notes after them.", "structure": {"cell": {"a": 3.917, "b": 12.502, "c": 12.494, "beta": 89.86}, "sites": [["Sr", "2a", 0, 0.035, 0], ["Sr", "2a", 0.0027, 0.2489, 0.3669], ["Sr", "2a", 0.9993, 0.3789, 0.6578], ["Ti", "2a", 0.4829, 0.175, 0.5709], ["Ta", "2a", 0.4968, 0.2454, 0.8636], ["Ta", "2a", 0.5064, 0.3307, 0.1503], ["Ta", "2a", 0.5058, 0.4637, 0.4372], ["Ta", "2a", 0.5071, 0.0403, 0.2763], ["O", "2a", 0.0053, 0.2447, 0.8669], ["O", "2a", 0.008, 0.0437, 0.2954], ["O", "2a", 0.0071, 0.3307, 0.1691], ["O", "2a", 0.0073, 0.451, 0.4543], ["O", "2a", 0.0135, 0.1729, 0.5702], ["O", "2a", 0.5087, 0.0219, 0.6379], ["O", "2a", 0.5118, 0.1102, 0.4341], ["O", "2a", 0.507, 0.4746, 0.0917], ["O", "2a", 0.507, 0.3831, 0.3078], ["O", "2a", 0.5086, 0.2525, 0.7098], ["O", "2a", 0.5063, 0.0885, 0.8727], ["O", "2a", 0.5073, 0.187, 0.2337], ["O", "2a", 0.5084, 0.2464, 1.025], ["O", "2a", 0.5096, 0.3172, 0.5126], ["O", "2a", 0.5093, 0.4053, 0.8608]], "relaxed_in": "r²SCAN", "before_relaxation": {"source": "a calculated one from the Materials Project", "space_group": "Pc", "cell": {"a": 3.971, "b": 12.582, "c": 12.549, "beta": 90.01}, "sites": [["Sr", "2a", 0, 0.0985, 0], ["Sr", "2a", 0.0014, 0.2465, 0.3127], ["Sr", "2a", 0.999, 0.3696, 0.5968], ["Ti", "2a", 0.4732, 0.1626, 0.5166], ["Ta", "2a", 0.4954, 0.2518, 0.804], ["Ta", "2a", 0.5042, 0.3304, 0.0976], ["Ta", "2a", 0.5077, 0.4607, 0.3845], ["Ta", "2a", 0.5102, 0.0367, 0.232], ["O", "2a", 0.0117, 0.2497, 0.8055], ["O", "2a", 0.0128, 0.0469, 0.2213], ["O", "2a", 0.0131, 0.325, 0.1063], ["O", "2a", 0.0135, 0.4531, 0.3947], ["O", "2a", 0.0206, 0.1745, 0.5099], ["O", "2a", 0.5088, 0.0222, 0.5791], ["O", "2a", 0.5125, 0.1196, 0.3661], ["O", "2a", 0.5123, 0.4731, 0.0335], ["O", "2a", 0.5132, 0.3784, 0.2496], ["O", "2a", 0.5146, 0.2474, 0.6491], ["O", "2a", 0.5171, 0.0912, 0.8185], ["O", "2a", 0.5171, 0.1818, 0.1622], ["O", "2a", 0.5183, 0.2466, 0.9648], ["O", "2a", 0.5177, 0.3193, 0.4559], ["O", "2a", 0.5188, 0.4082, 0.7999]]}}, "values": {"formation_energy_eV_per_atom": -3.296, "energy_above_hull_meV_per_atom": 34, "cohesive_energy_eV_per_atom": 6.97, "band_gap_eV": 2.99, "gap_is_direct": false, "least_direct_gap_eV": 3.44, "density_g_per_cm3": 6.92, "volume_Å3_per_atom": 13.3, "magnetic_order": "none", "formation_energy_with_spin_orbit_eV_per_atom": -3.293, "band_gap_with_spin_orbit_eV": 2.97, "least_direct_gap_with_spin_orbit_eV": 3.42, "dimensions_of_bonding": 3, "is_polar": true, "nearest_neighbours_Å": {"Ti–O": 1.84, "Ta–O": 1.89, "Sr–O": 2.57}, "neighbours": {"Sr1 and Sr3": "11 O at 2.57 to 3.32 Å [1 more O at 3.63 to 3.69 Å]", "Sr2": "12 O at 2.67 to 2.83 Å [SrO₁₂ cuboctahedron]", "Ti": "6 O at 1.84 to 2.09 Å [TiO₆ octahedron, uneven bonds, angles 83 to 95°]", "Ta1, Ta2, Ta3 and Ta4": "6 O at 1.89 to 2.16 Å [TaO₆ octahedron, uneven bonds, angles 77 to 103°]", "O1": "2 Ta at 1.93 and 1.99 Å (178° apart) and 2 Sr at 3.10 and 3.11 Å", "O2, O4, O9 and O12": "2 Ta at 1.90 to 2.08 Å (165 to 166° apart) and 2 Sr at 2.67 to 2.75 Å", "O3": "2 Ta at 1.97 and 1.98 Å (166° apart) and 1 Sr at 2.68 Å", "O5": "2 Ti at 1.84 and 2.08 Å (178° apart) and 3 Sr (1 at 2.71, 1 at 2.74 and 1 at 2.80 Å)", "O6 and O10": "1 Ta at 1.90 to 1.92 Å, 1 Ti at 1.99 to 2.09 Å (Ta–O–Ti 138 to 148°) and 2 Sr at 2.57 to 2.73 Å", "O7 and O14": "1 Ti at 1.89 to 1.92 Å, 1 Ta at 2.06 to 2.16 Å (Ti–O–Ta 174 to 176°) and 4 Sr at 2.72 to 2.83 Å", "O8 and O11": "2 Ta at 1.94 to 2.08 Å (134 to 140° apart) and 2 Sr at 2.59 to 2.82 Å", "O13 and O15": "2 Ta at 1.89 to 2.02 Å (146 to 149° apart) and 2 Sr at 3.19 to 3.32 Å"}, "shortest_distances_of_other_pairs_Å": {"Sr–Ti": 3.3, "Sr–Ta": 3.43, "Ta–Ta": 3.7, "Ti–Ta": 3.72, "Sr–Sr": 3.92, "Ti–Ti": 3.92}, "lowest_mixture_of_other_formulas": [{"formula": "SrTa2O6", "space_group": "Pnma", "share_of_atoms": 0.783, "formation_energy_eV_per_atom": -3.296, "structure_is_from": "the Materials Project"}, {"formula": "SrTiO3", "space_group": "I4/mcm", "share_of_atoms": 0.217, "formation_energy_eV_per_atom": -3.454, "structure_is_from": "the Materials Project"}], "energy_above_that_mixture_meV_per_atom": 34}, "notes_on_the_results": {"notes": ["The crystal's relaxation moved far from the starting structure.", "Through their 11 O, Sr1 and Sr3 each share faces with 3 Sr, 2 Ti and 4 Ta, and corners with 4 Sr and 4 Ta. Through its 12 O, Sr2 shares faces with 4 Sr, 2 Ti and 6 Ta, and corners with 4 Sr. Through its 6 O, Ti shares faces with 6 Sr, and corners with 2 Ti (Ti–O–Ti 178°) and 4 Ta. Through its 6 O, each Ta shares faces with 2 to 4 Sr, and corners with 0 to 4 Sr, 0 to 2 Ti and 4 to 6 Ta (Ta–O–Ta 134 to 178°).", "The formation energy is relative to fcc Sr (ferromagnetic in r²SCAN, unlike the real metal; the moments lower that metal by about 8 meV per Sr atom), ω-Ti (lower in r²SCAN than its usual form), bcc Ta and O₂ molecules.", "No moments survive from a start with parallel spins.", "The band gap is indirect, from the zone-boundary point k = (0.5, 0.5, 0) to the zone-boundary point k = (0, 0.5, 0). The least direct gap lies at the zone-boundary point k = (0, 0.5, 0). Here k is in the reciprocal axes of the conventional cell."]}, "run_times": {"relaxation_and_ground_state": ["The learned potential PET-MAD, first guess at the structure, which DFT may not use (46 atoms): 44 s on 4 vCPUs (AMD EPYC).", "r²SCAN single point, 2 runs (46 atoms): 52 s (12 k-points) and 77 s (20 k-points, spin-polarised) on 4 vCPUs (Intel Xeon 6975P-C).", "r²SCAN relaxation, 2 runs (46 atoms, 20 k-points): 3.6 min (6 steps) and 4.3 min (13 steps) on 4 vCPUs (Intel Xeon).", "r²SCAN relaxation (46 atoms, 84 k-points, 2 steps): 49 s on 16 vCPUs (AMD EPYC).", "r²SCAN single point with band energies, 2 runs (46 atoms, 20 k-points): 89 s (bands at 24 k-points) and 2.2 min (bands at 53 k-points) on 4 vCPUs.", "r²SCAN+SOC single point with band energies (46 atoms, 12 k-points, bands at 8 k-points): 2.1 min on 4 vCPUs (AMD EPYC 9R45).", "Together these used 79 vCPU-minutes."]}}